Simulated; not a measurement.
{"formula": "NaInGeS4", "space_group": "Cmcm", "property": "electric field gradients and quadrupole couplings", "method": {"name": "r²SCAN+rVV10", "program": "dft", "known_error": "In our tests on 74 crystals, 83 quadrupole couplings of various elements lay typically 10% from the measured ones, and within 25% four times in five, though small ones can be far off."}, "notes": ["The gradients are for atoms at rest. Vzz is the tensor's principal value of largest size. A coupling is the size of eQVzz/h, for the isotope's tabulated quadrupole moment Q (Stone, IAEA, INDC(NDS)-0833, 2021). A site's number counts its element's sites in the structure's order.", "Spin–orbit coupling is left out, which can move the gradients at and beside In. In our tests it moved some heavy elements' by next to nothing, and Bi's in Bi₂Se₃ by over half.", "The remaining notes are on the crystal's structure and ground state.", "The gap in r²SCAN+rVV10 is typically 20 to 30% too narrow, by our tests."], "caution": "Some of these results are doubtful; see the notes after them.", "values": {"sites": {"Na": {"Vzz_1e21_V_per_m2": -0.63, "asymmetry": 0.63, "isotope": "23Na", "quadrupole_coupling_size_MHz": 1.57, "highest_NQR_line_MHz": 0.838}, "In": {"Vzz_1e21_V_per_m2": 6.65, "asymmetry": 0.08, "Vzz_axis": "along a", "isotope": "115In", "quadrupole_coupling_size_MHz": 124, "highest_NQR_line_MHz": 20.7}, "Ge": {"Vzz_1e21_V_per_m2": 1.64, "asymmetry": 0.6, "isotope": "73Ge", "quadrupole_coupling_size_MHz": 7.76, "highest_NQR_line_MHz": 1.25}, "S1": {"Vzz_1e21_V_per_m2": -16.1, "asymmetry": 0.73, "isotope": "33S", "quadrupole_coupling_size_MHz": 27.1, "highest_NQR_line_MHz": 14.7}, "S2": {"Vzz_1e21_V_per_m2": -14.6, "asymmetry": 0.86, "isotope": "33S", "quadrupole_coupling_size_MHz": 24.5, "highest_NQR_line_MHz": 13.7}}}, "structure": {"cell": {"a": 7.63, "b": 11.706, "c": 7.464}, "sites": [["Na", "4a", 0, 0, 0], ["In", "4c", 0, 0.3625, 0.25], ["Ge", "4c", 0, 0.6402, 0.25], ["S", "8f", 0, 0.241, 0.5195], ["S", "8g", 0.2241, 0.5178, 0.25]], "relaxed_in": "r²SCAN+rVV10", "starting_structure": "a calculated one from the Alexandria database"}, "ground_state": {"method": "r²SCAN+rVV10", "program": "dft", "energy_above_hull_meV_per_atom": 34, "magnetic_order": "none"}, "notes_on_the_results": {"notes": ["By Löwdin's projections, In's p orbital along the axis of Vzz holds 0.48 electrons, and the two across it 0.50 each on average. These counts move charge from anions to cations, so they compare only between sites with like neighbours, and to about 0.03 electron. In our tests an imbalance of under 0.2 electron followed the gradient poorly.", "Where the asymmetry is near 1, Vzz's sign and axis say little."]}, "run_times": {"this_property": ["r²SCAN+rVV10 single point with electric field gradients (14 atoms, 128 k-points): 26 s on 4 vCPUs (Intel Xeon).", "r²SCAN+rVV10 single point (14 atoms, 128 k-points): 82 s on 4 vCPUs (Intel Xeon).", "Together these used 7.2 vCPU-minutes."]}}